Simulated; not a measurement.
{"formula": "RaCaGe", "space_group": "P4/nmm", "property": "relaxed structure and formation energy", "method": {"name": "r²SCAN", "program": "dft", "known_error": "On alloys and other crystals with few anions or none in our tests, it missed measured formation enthalpies by 0.05 eV per atom and volumes by 1.5% on average."}, "notes": ["A learned potential took the relaxation's first steps, and DFT finished it. No distortion of lower symmetry was looked for, except any that an order of spins or orbitals brings, so the crystal may be unstable against one.", "The values with spin–orbit coupling rest on a further run, with no atom moved. All the others leave it out.", "The hull is built from a list of measured and predicted phases of these elements, in the same method. Most of those were relaxed by a learned potential and then loosely by DFT, which in a few left the potential's cell as it was.", "The formation energy is relative to bcc Ra, fcc Ca and diamond Ge.", "Nearly all the compounds of Ra from which the hull is built are copies of like elements' compounds, so a missing competing phase is likelier than usual.", "Radium has no stable isotope, so this crystal is radioactive."], "caution": "Some of these results are doubtful; see the notes after them.", "structure": {"origin_choice": 2, "cell": {"a": 5.139, "c": 8.11}, "sites": [["Ra", "2c", 0.25, 0.25, 0.3617], ["Ca", "2a", 0.75, 0.25, 0], ["Ge", "2c", 0.25, 0.25, 0.7884]], "relaxed_in": "r²SCAN", "before_relaxation": {"source": "a guess, made by putting other elements into another crystal's structure, with its cell estimated from like compounds, by learned potentials and a fit to DFT's volumes", "space_group": "P4/nmm", "origin_choice": 2, "cell": {"a": 5.167, "c": 8.213}, "sites": [["Ra", "2c", 0.25, 0.25, 0.3545], ["Ca", "2a", 0.75, 0.25, 0], ["Ge", "2c", 0.25, 0.25, 0.7905]]}}, "values": {"formation_energy_eV_per_atom": -0.645, "energy_above_hull_meV_per_atom": 0, "cohesive_energy_eV_per_atom": 3.12, "band_gap_eV": 0.27, "gap_is_direct": true, "least_direct_gap_eV": 0.27, "density_g_per_cm3": 5.25, "volume_Å3_per_atom": 35.7, "magnetic_order": "none", "formation_energy_with_spin_orbit_eV_per_atom": -0.649, "band_gap_with_spin_orbit_eV": 0.19, "least_direct_gap_with_spin_orbit_eV": 0.19, "dimensions_of_bonding": 3, "is_polar": false, "nearest_neighbours_Å": {"Ca–Ge": 3.09, "Ra–Ge": 3.46}, "neighbours": {"Ra": "5 Ge (1 at 3.46 and 4 at 3.83 Å), 4 Ca at 3.90 Å and 4 Ra at 4.27 Å", "Ca": "4 Ge at 3.09 Å, 4 Ca at 3.63 Å and 4 Ra at 3.90 Å", "Ge": "4 Ca at 3.09 Å and 5 Ra (1 at 3.46 and 4 at 3.83 Å)"}, "lowest_mixture_of_other_formulas": [{"formula": "Ca2Ge", "space_group": "Pnma", "share_of_atoms": 0.5, "formation_energy_eV_per_atom": -0.723, "structure_is_from": "the Materials Project"}, {"formula": "Ra2Ge", "space_group": "Pnma", "share_of_atoms": 0.5, "formation_energy_eV_per_atom": -0.475, "structure_is_by_analogy": true}], "energy_above_that_mixture_meV_per_atom": -46}, "notes_on_the_results": {"notes": ["With a gap as narrow as this crystal's, r²SCAN can put the wrong valley lowest, as it does in Ge.", "An estimate puts this formula's other structure higher. It rests on a stored DFT result in the DFT code's r²SCAN+rVV10, shifted by a fit to the scale of the DFT code's r²SCAN. Only the shift depends on a structure that a learned potential relaxed.", "The relaxed crystal is itself among the listed phases, one built by analogy with a form of BaMgGe.", "No moments survive from a start with parallel spins.", "The band gap is direct, at Γ.", "Spin–orbit coupling changes the gap by at most a third, and on average narrows the direct gaps by under a third of the least one, so the bands are taken not to be inverted by it.", "In r²SCAN, a gap as narrow as this crystal's is often half the real one, or less."]}, "run_times": {"relaxation_and_ground_state": ["The learned potential PET-MAD, first guess at the structure, which DFT may not use (6 atoms): 10 s on 4 vCPUs (AMD EPYC).", "r²SCAN single point, 4 runs (6 atoms, 75 k-points): from 6 s (light settings) to 27 s (spin-polarised) on 4 vCPUs (Intel Xeon), summing to 56 s.", "r²SCAN relaxation, 2 runs (6 atoms): 46 s (192 k-points, 3 steps) and 65 s (96 k-points, 7 steps) on 4 vCPUs (Intel Xeon).", "r²SCAN single point with band energies, 2 runs (6 atoms, 100 k-points): 11 s (bands at 3 k-points) and 26 s (bands at 65 k-points) on 4 vCPUs (Intel Xeon).", "r²SCAN+SOC single point with band energies (6 atoms, 75 k-points, bands at 8 k-points): 67 s on 4 vCPUs (Intel Xeon).", "r²SCAN+SOC single point with band energies (6 atoms, 75 k-points, with a search for the band edges over many further k-points): 34 s on 16 vCPUs (AMD EPYC).", "Together these used 28 vCPU-minutes."]}}